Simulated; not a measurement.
{"formula": "BiPO4", "space_group": "P2_1/m", "property": "dielectric response", "method": {"name": "r²SCAN perturbation theory, at 0 K", "program": "dft", "known_error": "In our tests of r²SCAN on salts of Pb or Bi, without spin–orbit coupling, the static permittivity was typically 17% from the measured one and up to 68% (12 crystals), and no electronic permittivity under 10 was compared with a measurement."}, "notes": ["The indices and the reflectance, at normal incidence, hold well below the gap and above the vibrations, and the polarisability is by Clausius and Mossotti's relation. A single permittivity is a mean over directions, and the single index and the reflectance follow from the mean electronic permittivity. The principal indices are listed lowest first, and the birefringence is their spread.", "Tensors have x along a and y in the plane of a and b, and a Born tensor is that of the atom at its site's listed position, with a row for each direction of the field. An element's sites are numbered in the structure's order.", "The listed frequencies are harmonic, at Γ and transverse, with each degenerate set given once. Stability away from Γ wasn't calculated.", "The remaining notes are on the crystal's structure and ground state.", "With spin–orbit coupling a gap in r²SCAN is usually too narrow, so it needn't be nearer the real one than the gap without."], "values": {"static_permittivity": 22.5, "electronic_permittivity": 3.79, "ionic_permittivity": 18.7, "refractive_index": 1.95, "principal_refractive_indices": [1.895, 1.932, 2.013], "birefringence": 0.118, "reflectance_below_the_gap": 0.103, "electronic_polarisability_Å3_per_formula_unit": 9.37, "static_permittivity_tensor": [[11.4, 0, 6.0], [0, 33.0, 0], [6.0, 0, 22.9]], "electronic_permittivity_tensor": [[3.73, 0, 0.21], [0, 3.73, 0], [0.21, 0, 3.92]], "born_charges_e": [{"site": "Bi", "mean": 4.77, "tensor": [[4.26, 0, 0.63], [0, 5.11, 0], [0.38, 0, 4.95]]}, {"site": "P", "mean": 3.88, "tensor": [[4.05, 0, -0.09], [0, 3.4, 0], [0.92, 0, 4.2]]}, {"site": "O1", "mean": -2.14, "tensor": [[-2.77, 0, -0.25], [0, -0.93, 0], [-0.6, 0, -2.7]]}, {"site": "O2", "mean": -2.05, "tensor": [[-2.67, 0, 0.9], [0, -0.91, 0], [0.92, 0, -2.58]]}, {"site": "O3", "mean": -2.23, "tensor": [[-1.43, -0.2, -0.59], [-0.11, -3.34, -0.52], [-0.81, -0.42, -1.93]]}], "infrared_active_frequencies_cm-1": [103, 145, 163, 177, 206, 233, 334, 484, 507, 537, 604, 956, 957, 999, 1065], "permittivity_that_each_adds": [9.17, 6.67, 0.34, 0.18, 0.04, 1.04, 0.0, 0.04, 0.06, 0.08, 0.25, 0.32, 0.04, 0.22, 0.23], "other_optical_frequencies_cm-1": [51, 70, 96, 133, 143, 157, 175, 230, 237, 345, 478, 537, 551, 603, 965, 980, 989, 1050], "highest_polar_longitudinal_frequency_cm-1": 1164}, "measured": ["Measured on BiPO4 (P21/c): highest zone-centre phonon 1076 cm⁻¹ (FTIR of powder)."], "structure": {"cell": {"a": 4.729, "b": 7.104, "c": 4.883, "beta": 96.69}, "sites": [["Bi", "2e", 0.1628, 0.25, 0.1396], ["P", "2e", 0.6934, 0.25, 0.6258], ["O", "2e", 0.3676, 0.25, 0.6048], ["O", "2e", 0.764, 0.25, 0.3238], ["O", "4f", 0.174, 0.5801, 0.2095]], "relaxed_in": "r²SCAN", "starting_structure": "a measured one from the Crystallography Open Database"}, "ground_state": {"method": "r²SCAN", "program": "dft", "energy_above_hull_meV_per_atom": 0, "magnetic_order": "none"}, "notes_on_the_results": {"notes": ["Of the 18.7 that the ions add to the mean permittivity, 9.17 comes from the vibration at 103 cm⁻¹ (kinetic energy 50% O, 30% Bi and 20% P) and 6.67 from that at 145 cm⁻¹ (61% O, 27% Bi and 12% P). The polar vibrations' mean frequency, weighted by what each adds and taken over inverse squares, is 123 cm⁻¹.", "The lowest optical vibration's kinetic energy is 70% Bi, 20% O and 10% P, and the highest one's 59% O and 41% P.", "The structure's symmetry forbids piezoelectricity.", "The remaining notes are on the crystal's structure and ground state.", "Without spin–orbit coupling, a wide gap in r²SCAN of an oxide of Bi is typically within about 10% of the measured edge of absorption."]}, "run_times": {"this_property": ["r²SCAN DFPT Γ-point phonons, permittivity and Born charges with their ground state (12 atoms, 60 k-points, 60-point k-mesh for the density and further k-points of its own for the field's response): 22 s on 16 vCPUs (AMD EPYC)."]}}